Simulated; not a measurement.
{"formula": "FrVI3", "space_group": "P6_3/mmc", "property": "magnetic ordering temperature, exchange couplings and magnons", "method": {"name": "r²SCAN+U+rVV10 (U = 1 eV on V) fit to collinear orders' energies, with a classical Monte Carlo", "program": "The DFT code and UppASD 6.0.2", "known_error": "On oxides and fluorides with a U it was mostly too low, and came within a quarter of the measured ordering temperature for 7 of 9 in our first test but only 1 of 11 in a second, where it gave 0.1 to 2 times the measured one, and it was far too high for a ferromagnetic iodide."}, "notes": ["These values belong to the calculated collinear order, which may well not be the real one, and another order would have others.", "The couplings are from the energies of collinear orders, with the relaxed crystal held. 10 runs were made, in cells of up to 20 atoms. The k-meshes have 18 to 36 points.", "The Curie–Weiss temperature is much rougher than an ordering temperature, and can have the wrong sign where couplings compete.", "A coupling's neighbours are the number of such pairs that an atom of its first site has, on average.", "With the same couplings, quantum spins S would have mean-field and Curie–Weiss temperatures (S + 1)/S times as large as these classical ones.", "With a U the couplings and magnons may still be too strong. Classical spins order too low, which can hide that in the temperature.", "The values leave out spin–orbit coupling.", "The remaining notes are on the crystal's structure and ground state.", "Nearly all the compounds of Fr from which the hull is built are copies of like elements' compounds, so a missing competing phase is likelier than usual.", "In our tests on five chlorides and bromides, the gap in r²SCAN with a U was up to 1.5 eV too narrow.", "r²SCAN+U+rVV10 can choose the wrong magnetic order, or give one to a crystal that really has none."], "caution": "Some of these results are doubtful; see the notes after them.", "structure": {"cell": {"a": 8.167, "c": 6.787}, "sites": [["Fr", "2c", "1/3", "2/3", 0.25], ["V", "2a", 0, 0, 0], ["I", "6h", 0.8369, 0.6738, 0.25]], "relaxed_in": "r²SCAN+U+rVV10 (U = 1 eV on V)", "starting_structure": "a guess, made by putting other elements into another crystal's structure, with its cell estimated from like compounds, by learned potentials and a fit to DFT's volumes"}, "values": {"neel_temperature_K": 26, "mean_field_temperature_K": 244, "curie_weiss_temperature_K": -252, "model_keeps_the_order": null, "magnon_bandwidth_meV": null, "mean_spins_with_what_they_induce_μB": {"V": 3.0}, "chief_couplings": [{"pair": "V–V", "distance_Å": 3.39, "neighbours": 2, "spins": "opposed", "J_meV": -31.6}, {"pair": "V–V", "distance_Å": 6.79, "neighbours": 2, "spins": "parallel", "J_meV": -0.4}, {"pair": "V–V", "distance_Å": 8.17, "neighbours": 6, "spins": "67% opposed", "J_meV": -0.19}]}, "ground_state": {"method": "r²SCAN+U+rVV10", "program": "dft", "energy_above_hull_meV_per_atom": 0, "magnetic_order": "antiferromagnetic"}, "notes_on_the_results": {"notes": ["They are fitted to E = −Σ J e·e over pairs of unit vectors, so a positive J favours parallel spins. There are 3 couplings, out to 8.2 Å, which take in those of longer bonds. The fit misses the energies by 0.10 meV per spin, where those energies span 64 meV per spin.", "All of one atom's couplings add up to: V +62.8 meV. In such a sum each counts as positive where it favours this order. In the model, parallel spins lie 64 meV per spin above this order, with the structure held.", "Cooled in UppASD, the model ends in a spiral or canted state, 0.09 meV per spin below this order. That gain is 0.3% of the cooled state's energy. In that state the V–V pairs at 8.17 Å that are parallel in this order have a mean cosine of −0.50, and the V–V pairs at 8.17 Å that are opposed in this order have a mean cosine of −0.50. The gain is under twice what the fit misses its own energies by, so it doesn't show which state is really lower.", "In a classical Monte Carlo (UppASD) the cooled state orders at 26 K, against 244 K in mean field. That state isn't the collinear order that was calculated, but is nearly level with it and has no net moment either, so its temperatures are taken for the crystal's. In one direction its order has next to no stiffness, since its layers or chains are hardly coupled or since couplings cancel, and a lone layer or chain of such spins never quite orders. So the Monte Carlo's figure is only an estimate: the temperature at which the order spreads across the finite sample that was simulated, or across one of its layers. Whether and where the real crystal orders would depend on its anisotropy and on quantum fluctuations, which are left out."]}, "run_times": {"this_property": ["r²SCAN+U+rVV10 single point, 5 runs (20 atoms, spin-polarised): from 73 s (18 k-points) to 2.5 min (3×3×3 k-mesh) on 16 vCPUs (Intel Xeon), summing to 8.1 min.", "r²SCAN+U+rVV10 single point, 5 runs (spin-polarised): from 49 s (10 atoms, 36 k-points) to 4.6 min (20 atoms, 18 k-points) on 4 vCPUs, summing to 16 min.", "UppASD, classical Heisenberg Monte Carlo temperature scan with the model's ground state (4 spins and 20 couplings per cell, supercells of some thousands of spins): 25 s on 16 vCPUs (Intel Xeon).", "Together these used 3.3 vCPU-hours."]}}